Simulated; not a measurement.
{"formula": "PrNiO3", "space_group": "R-3c", "property": "band gap", "method": {"name": "HSE06, without phonons or spin–orbit coupling", "program": "our DFT code", "known_error": "In our tests HSE06 and r²SCAN disagreed on which magnets are half-metals, as on Co₂MnSi and Co₂FeSi, and we have no test of one spin's gap against measurement."}, "notes": ["HSE06 exaggerates a metal's splitting of the spins, and can make a half-metal of one that really has no such gap, or no moments.", "The calculation keeps the crystal's symmetry, so it could miss a gap that needs orbitals or charges to order, or atoms to pair.", "The remaining notes are on the crystal's structure and ground state.", "Pr is calculated as trivalent, with its 4f electrons held in the core, so their moment and levels are left out. Its PAW file is pslibrary's, regenerated with an added f projector that was set by agreement with VASP.", "r²SCAN+U can choose the wrong magnetic order, or give one to a crystal that really has none."], "caution": "The crystal's structure or ground state is in some doubt; see the notes after the results.", "values": {"band_gap_eV": 0.0, "gap_of_one_spin_eV": 3.86, "sizes_of_the_largest_moments_within_atomic_spheres_μB": {"Ni": 1.18}}, "structure": {"cell": {"a": 5.477, "c": 12.936}, "sites": [["Pr", "6a", 0, 0, 0.25], ["Ni", "6b", 0, 0, 0], ["O", "18e", 0.4394, 0, 0.25]], "relaxed_in": "r²SCAN+U (U = 2.4 eV on Ni)", "starting_structure": "a calculated one from the Materials Project"}, "ground_state": {"method": "r²SCAN+U", "program": "our DFT code", "energy_above_hull_meV_per_atom": 0, "band_gap_eV": 0.0, "magnetic_order_without_4f_moments": "ferromagnetic"}, "notes_on_the_results": {"notes": ["The valence and conduction bands overlap, by at least 0.69 eV.", "It is a half-metal in HSE06: the minority spin has a gap of 3.86 eV, with the Fermi level about 1.5 eV above the gap's lower edge.", "In r²SCAN+U it is a half-metal too.", "The remaining notes are on the crystal's structure and ground state.", "The Ni ions lie on a symmetry axis and, by a rough count from the net moment, may have their d level partly filled, and no run started from a Jahn–Teller distortion that alternates from ion to ion. So r²SCAN+U could have missed a gap that needs such a distortion, or an order of the orbitals or charges.", "The crystal comes out as a metal with its U, which suits insulators: a U favours moments, and an order of charges or orbitals that would open a gap can be missed."]}, "run_times": {"this_property": ["Our DFT code, HSE06 single point with band energies, 2 runs (10 atoms, 5×5×5 k-mesh, bands at 11 k-points, spin-polarised): 2.9 to 4.8 min each on 16 vCPUs (AMD EPYC).", "Our DFT code, PBEsol+U single point, 6 runs (10 atoms, 3×3×3 k-mesh, spin-polarised): 4 to 9 s each on 4 vCPUs (AMD EPYC), summing to 45 s.", "Our DFT code, PBEsol+U search for the lowest filling of the orbitals (10 atoms, 3×3×3 k-mesh, spin-polarised, light settings): 5 s on 4 vCPUs (AMD EPYC).", "Together these used 2.1 vCPU-hours."]}}